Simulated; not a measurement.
{"subject": "A step of wet etching: the Ge–Ge bond of Ge(GeH₃)(OH)₂–GeH₃, attacked in water by H₃O⁺ (hydrolysis), with 3 further water molecules", "context": "The cluster is a free molecule that stands for one site of germanium, with no lattice to hold it. The etchant is met in acid baths. Clusters and etchants are crossed systematically, so this needn't be a workable etch, and one step's rate isn't a film's etch rate.", "cluster_smiles": "[OH][Ge:1]([OH])([GeH3])[GeH3:2]", "etchant_smiles": "[OH3+:3]", "numbered_atoms": "1 is the centre, 2 leaves it, and 3 or an atom like it attacks. Protons on N, O, S and halogens are free to move, so the names are of the starting forms.", "total_charge": 1, "method": {"search": "A learned potential (OrbMol-v2), with a correction for the solvent that we fitted to DFT, searched at random for the complexes, intermediates and saddles, with protons passing directly or by way of the other molecules. It kept only paths on which the named etchant breaks the named bond, though a water may bind the centre too, and which leave the cluster's other bonds whole. So an attack by another of the molecules, on another bond or on a capping group may be faster. Most of that search ran on a quicker network that we taught to copy the potential, which then refined the lowest. All structures are closed shells, so no path by way of radicals, or of the solid's own electrons and holes, was searched.", "structures_and_vibrations": "B3LYP-D4 in PySCF, in a C-PCM continuum of water with SMD's radii (but at least 2 Å for metals), then converged the lowest candidates, followed each saddle downhill to both its ends by relaxations in short steps, and gave the vibrations, by differences of its forces. Its basis is def2-SVP on H to F, and def2-TZVP on heavier atoms without the main groups' f functions, with diffuse functions on N, chalcogens and halogens. Every structure, vibration and energy here is from DFT or beyond. ", "energies": "Final energies are single points by PySCF, in the def2-TZVPD basis with density fitting, in SMD's continuum of water at 25 °C, with SMD18's radii for Br and I and at least 2 Å for each metal. Elements past Kr have def2's scalar-relativistic core potentials, and there is no other relativity, no spin–orbit coupling and no counterpoise correction. The second continuum is C-PCM, with 1.2 times the van der Waals radii (1.32 Å for H, and at least 2.4 Å for metals) and no surface tensions. The values in a vacuum are on the same structures. There most ions with two or more negative charges don't bind their last electrons, which only the basis holds in. CCSD(T) is a composite estimate of its basis limit in a vacuum, with ωB97M-V's solvation energy added: Hartree–Fock in quadruple zeta, MP2's correlation extrapolated from triple and quadruple zeta (both by PySCF), and Psi4's DLPNO-CCSD(T) less its local MP2 in triple zeta, with its normal cut-offs, but for a tight one on pairs and looser ones on triples. The bases are jun-cc-pV(n+d)Z for H, B to F and Al to Cl, cc-pwCVnZ for the d block, and aug-cc-pwCVnZ less its highest diffuse shell for the heavier p block, with core potentials from Cu on. The d block's outer cores and the heavier p block's d shells are correlated, and other cores are frozen. On 14 small reactions of ours, the local approximation was 0.014 eV (0.6% of their mean size) from canonical CCSD(T) on average, and at most 0.04 eV (3%), and bound every complex a little too weakly.", "charges_and_bond_orders": "Charges, Wiberg's bond orders (both in intrinsic atomic orbitals) and frontier levels are ωB97M-V's in SMD. Atoms are numbered by their lines in that point's own structure, and angles are in degrees.", "free_energies": "A free energy adds to each method's energy the zero-point and thermal terms of a rigid rotor and harmonic oscillator, with Grimme's free-rotor entropy for soft modes, at 1 mol/L. Each state is the lowest arrangement that was found for it, with no symmetry number or entropy of conformers, so values are for one bond. Changes of conformer and of hydrogen bonds, the moves of protons away from an intermediate's centre or within the reactants' and products' complexes, and a metal's uptake of water are all taken to be fast.", "barriers_and_rates": "The barrier is the largest rise in free energy along the path, from the separate reactants, their complex, or any intermediate that is reached before that rise's top. B3LYP-D4, with estimated thermal terms, judges which minima off the path are so reached. But where such a minimum seemed deep enough to raise the barrier, and its way in lay within about 30 kJ/mol of that top, ωB97M-V at 25 °C settles it for all methods. Every method's barrier is along the path that is lowest by ωB97M-V, which needn't be its own lowest. Rates are Eyring's, with no tunnelling or recrossing. The continuum is that of pure water at 25 °C at every temperature, which is a rough stand-in for a hot or concentrated bath, and its own entropy is counted in the energy. Bringing molecules together costs a gas's entropy here, so a barrier from the separate reactants probably grows too fast with temperature, by roughly 15 kJ/mol in 100 K, and these rates give no reliable activation energy."}, "known_errors": "These calculations missed their check against measurements, in every method. On 31 measured rates of molecules in water, ωB97M-V's barriers are 13 kJ/mol (17%) off on average, which is over a hundredfold in rate. It orders 49 of 53 clearly different pairs of molecules' rates rightly, but its differences are about as far off as the measured ones are large. Against 19 etch rates of Si, Ge and their compounds, each taken as one site's barrier, it's 27 kJ/mol (30%) off, and orders only 16 of 21 clear pairs rightly, so it doesn't predict selectivities. Its 22 activation energies are 30 kJ/mol (51%) too low on average. No molecule tested an oxidation, fluoride's attack on Si, or any bond of Si or Ge but Si–O, and nothing tested HfO₂, ZrO₂, a low-k film or any III–V compound but AlN. For bonds of Ge, ωB97M-V rightly makes SiGe slower than Si in TMAH, but with a barrier 40 kJ/mol (46%) too high. That of Ge in H₂O₂ is 57 (83%) too high, which wrongly makes it slower than Si there, though it really etches far faster. H₃O⁺ has to stay beside the bond, and one of its own few waters attacks, so its barrier is probably higher than in a bath. Water's own path also runs in such a bath, so a barrier above water's doesn't mean that this etchant slows the step. In our own tests, three new searches in place of the one, with an earlier and less thorough way of following them up, moved 102 barriers by 4 kJ/mol (6%) on average, 13 of them by over 10, and by at most 26. Converging and vibrating the structures again in a triple-zeta basis on every atom moved 21 smaller cases' barriers by 1.2 kJ/mol (1.4%) on average, and by at most 4. The forces leave out the grid's response. Adding it, on a finer grid, moved 34 structures' free energies by 0.3 kJ/mol on average (0.4% of a typical barrier), and by at most 3.", "separate_reactants": {"about": "The zero of every level is the cluster alone at 1 mol/L, and the etchant together with its waters at 1 mol/L, each in the continuum.", "cluster": {"centre": "Ge2", "centre's_charge": 0.92, "centre's_neighbours": [{"atoms": "Ge2–Ge5", "group": "GeH₃, which leaves", "length_ang": 2.448, "bond_order": 0.93, "charge": 0.25}, {"atoms": "Ge2–O1", "group": "OH", "length_ang": 1.833, "bond_order": 0.74, "charge": -0.89, "hydrogen_bonds_accepted": 0, "angle_from_the_leaving_atom": 109}, {"atoms": "Ge2–O3", "group": "OH", "length_ang": 1.833, "bond_order": 0.74, "charge": -0.89, "hydrogen_bonds_accepted": 0, "angle_from_the_leaving_atom": 109}, {"atoms": "Ge2–Ge4", "group": "GeH₃", "length_ang": 2.439, "bond_order": 0.95, "charge": 0.28, "angle_from_the_leaving_atom": 123}], "highest_filled_eV": -9.224, "lowest_empty_eV": 0.907}, "etchant_with_its_waters": {"molecules": "H₃O⁺ + 3 H₂O", "highest_filled_eV": -12.24, "imaginary_modes_counted_as_real_per_cm": ["30i"]}}, "mechanism": "direct: no adduct of the new group was found to lie on the path", "lowest_path_found": [{"point": "the reactants' complex", "molecules": "Ge₃H₉O₂⁺ + 4 H₂O", "free_energy_at_25_C_kJ_per_mol": {"ωB97M-V": 14.5, "PBE0-D3(BJ)": 10.2, "r²SCAN-D4": 12.3, "LC-ωPBE-D3(BJ)": 16.5, "ωB97M-V in C-PCM": 18.8}, "energy_without_thermal_terms_by_ωB97M-V_kJ_per_mol": -53.8, "centre": "Ge2", "centre's_charge": 0.87, "centre's_neighbours": [{"atoms": "Ge2–Ge5", "group": "GeH₃, which leaves", "length_ang": 2.448, "bond_order": 0.94, "charge": 0.31}, {"atoms": "Ge2–O1", "group": "OH₂", "length_ang": 1.929, "bond_order": 0.57, "charge": -0.69, "hydrogen_bonds_accepted": 0, "angle_from_the_leaving_atom": 102}, {"atoms": "Ge2–O3", "group": "OH", "length_ang": 1.816, "bond_order": 0.79, "charge": -0.83, "hydrogen_bonds_accepted": 1, "angle_from_the_leaving_atom": 111}, {"atoms": "Ge2–Ge4", "group": "GeH₃", "length_ang": 2.444, "bond_order": 0.95, "charge": 0.32, "angle_from_the_leaving_atom": 128}]}, {"point": "saddle 1", "what": "Between the two ends of its descents, Ge2–O7 forms, Ge2–Ge5 breaks and H21 moves from O7 to Ge5.", "unstable_mode_per_cm": "106i", "that_mode_mostly_changes": ["Ge5–H21", "Ge2–Ge5"], "free_energy_at_25_C_kJ_per_mol": {"ωB97M-V": 174.8, "PBE0-D3(BJ)": 170.7, "r²SCAN-D4": 166.2, "LC-ωPBE-D3(BJ)": 193.1, "ωB97M-V in C-PCM": 186.9}, "energy_without_thermal_terms_by_ωB97M-V_kJ_per_mol": 105.1, "centre": "Ge2", "centre's_charge": 1.27, "centre's_neighbours": [{"atoms": "Ge2–Ge5", "group": "GeH₃, which leaves", "length_ang": 3.34, "bond_order": 0.19, "charge": -0.35}, {"atoms": "Ge2–O1", "group": "OH", "length_ang": 1.827, "bond_order": 0.71, "charge": -0.8, "hydrogen_bonds_accepted": 1, "angle_from_the_leaving_atom": 163}, {"atoms": "Ge2–O3", "group": "OH", "length_ang": 1.798, "bond_order": 0.78, "charge": -0.81, "hydrogen_bonds_accepted": 1, "angle_from_the_leaving_atom": 81}, {"atoms": "Ge2–Ge4", "group": "GeH₃", "length_ang": 2.447, "bond_order": 0.9, "charge": 0.36, "angle_from_the_leaving_atom": 82}, {"atoms": "Ge2–O7", "group": "OH₂", "length_ang": 1.943, "bond_order": 0.51, "charge": -0.66, "hydrogen_bonds_accepted": 0, "angle_from_the_leaving_atom": 71}], "other_changing_bonds": [{"atoms": "Ge5–H21", "length_ang": 2.438, "bond_order": 0.1}]}, {"point": "the products' complex", "molecules": "Ge₂H₆O₃ + GeH₄ + H₃O⁺ + 2 H₂O", "free_energy_at_25_C_kJ_per_mol": {"ωB97M-V": 18.4, "PBE0-D3(BJ)": 23.3, "r²SCAN-D4": 14.8, "LC-ωPBE-D3(BJ)": 21.2, "ωB97M-V in C-PCM": 32.3}, "energy_without_thermal_terms_by_ωB97M-V_kJ_per_mol": -47.7, "centre": "Ge2", "centre's_charge": 1.35, "centre's_neighbours": [{"atoms": "Ge2–Ge5", "group": "GeH₄, which leaves", "length_ang": 4.17, "bond_order": 0, "charge": 0.39}, {"atoms": "Ge2–O1", "group": "OH", "length_ang": 1.804, "bond_order": 0.75, "charge": -0.83, "hydrogen_bonds_accepted": 1}, {"atoms": "Ge2–O3", "group": "OH", "length_ang": 1.82, "bond_order": 0.71, "charge": -0.81, "hydrogen_bonds_accepted": 1}, {"atoms": "Ge2–Ge4", "group": "GeH₃", "length_ang": 2.443, "bond_order": 0.91, "charge": 0.31}, {"atoms": "Ge2–O7", "group": "OH", "length_ang": 1.817, "bond_order": 0.72, "charge": -0.83, "hydrogen_bonds_accepted": 1}]}], "barrier": {"at_25_C_kJ_per_mol": {"ωB97M-V": 174.8, "PBE0-D3(BJ)": 170.7, "r²SCAN-D4": 166.2, "LC-ωPBE-D3(BJ)": 193.1, "ωB97M-V in C-PCM": 186.9}, "range_over_the_methods_kJ_per_mol": 26.9, "that_range_as_percent_of_ωB97M-V's_barrier": 15, "by_ωB97M-V_it_runs": "from the separate reactants to saddle 1", "its_parts_by_ωB97M-V_kJ_per_mol": {"energy_in_a_vacuum": 125.0, "the_continuum": -19.9, "zero_point_energy": 8.7, "thermal_enthalpy": -6.4, "minus_T_times_entropy": 67.5}, "the_same_rise_by_the_structures'_B3LYP-D4_kJ_per_mol": 178.4}, "rates": [{"celsius": 25, "barrier_by_ωB97M-V_kJ_per_mol": 174.8, "log10_of_the_rate_per_second_with_1_mol_per_L_of_etchant": {"ωB97M-V": -17.8, "PBE0-D3(BJ)": -17.1, "r²SCAN-D4": -16.3, "LC-ωPBE-D3(BJ)": -21.0, "ωB97M-V in C-PCM": -20.0}, "log10_of_the_dilute_rate_constant_from_the_separate_reactants_by_ωB97M-V_L_per_mol_s": -17.8}, {"celsius": 80, "barrier_by_ωB97M-V_kJ_per_mol": 186.9, "log10_of_the_rate_per_second_with_1_mol_per_L_of_etchant": {"ωB97M-V": -14.8, "PBE0-D3(BJ)": -14.2, "r²SCAN-D4": -13.5, "LC-ωPBE-D3(BJ)": -17.5, "ωB97M-V in C-PCM": -16.6}}, {"celsius": 160, "barrier_by_ωB97M-V_kJ_per_mol": 204.3, "log10_of_the_rate_per_second_with_1_mol_per_L_of_etchant": {"ωB97M-V": -11.7, "PBE0-D3(BJ)": -11.2, "r²SCAN-D4": -10.6, "LC-ωPBE-D3(BJ)": -13.9, "ωB97M-V in C-PCM": -13.1}}], "another_path": {"mechanism": "associative: the centre takes a new group, and the bond breaks afterwards", "points": ["the reactants' complex", {"point": "saddle 2", "what": "Between the two ends of its descents, Ge2–O6 forms and H19 moves from O8 to O3.", "unstable_mode_per_cm": "432i", "that_mode_mostly_changes": ["O3–H19", "O8–H19"], "free_energy_at_25_C_kJ_per_mol": {"ωB97M-V": 30.5, "PBE0-D3(BJ)": 29.2, "r²SCAN-D4": 26.4, "LC-ωPBE-D3(BJ)": 32.4, "ωB97M-V in C-PCM": 31.1}, "energy_without_thermal_terms_by_ωB97M-V_kJ_per_mol": -31.0, "centre": "Ge2", "centre's_charge": 0.88, "centre's_neighbours": [{"atoms": "Ge2–Ge5", "group": "GeH₃, which leaves", "length_ang": 2.444, "bond_order": 0.94, "charge": 0.28}, {"atoms": "Ge2–O1", "group": "OH", "length_ang": 1.828, "bond_order": 0.73, "charge": -0.85, "hydrogen_bonds_accepted": 1, "angle_from_the_leaving_atom": 111}, {"atoms": "Ge2–O3", "group": "OH", "length_ang": 1.909, "bond_order": 0.6, "charge": -0.75, "hydrogen_bonds_accepted": 1, "angle_from_the_leaving_atom": 100}, {"atoms": "Ge2–Ge4", "group": "GeH₃", "length_ang": 2.444, "bond_order": 0.94, "charge": 0.3, "angle_from_the_leaving_atom": 128}, {"atoms": "Ge2–O6", "group": "OH₂", "length_ang": 2.853, "bond_order": 0.08, "charge": -0.79, "hydrogen_bonds_accepted": 0, "angle_from_the_leaving_atom": 79}], "other_changing_bonds": [{"atoms": "O3–H19", "length_ang": 1.262, "bond_order": 0.37}, {"atoms": "O8–H19", "length_ang": 1.16, "bond_order": 0.46}]}, {"point": "intermediate 1", "what": "an adduct", "molecules": "Ge₃H₁₁O₃⁺ + 3 H₂O", "free_energy_at_25_C_kJ_per_mol": {"ωB97M-V": 27.7, "PBE0-D3(BJ)": 31.7, "r²SCAN-D4": 31.1, "LC-ωPBE-D3(BJ)": 34.6, "ωB97M-V in C-PCM": 26.6}, "energy_without_thermal_terms_by_ωB97M-V_kJ_per_mol": -40.8, "centre": "Ge2", "centre's_charge": 0.86, "centre's_neighbours": [{"atoms": "Ge2–Ge5", "group": "GeH₃, which leaves", "length_ang": 2.445, "bond_order": 0.94, "charge": 0.31}, {"atoms": "Ge2–O1", "group": "OH", "length_ang": 1.822, "bond_order": 0.75, "charge": -0.84, "hydrogen_bonds_accepted": 1, "angle_from_the_leaving_atom": 113}, {"atoms": "Ge2–O3", "group": "OH₂", "length_ang": 2.035, "bond_order": 0.44, "charge": -0.68, "hydrogen_bonds_accepted": 0, "angle_from_the_leaving_atom": 98}, {"atoms": "Ge2–Ge4", "group": "GeH₃", "length_ang": 2.443, "bond_order": 0.94, "charge": 0.31, "angle_from_the_leaving_atom": 131}, {"atoms": "Ge2–O6", "group": "OH₂", "length_ang": 2.446, "bond_order": 0.19, "charge": -0.74, "hydrogen_bonds_accepted": 0, "angle_from_the_leaving_atom": 87}]}, {"point": "saddle 3", "what": "Between the two ends of its descents, Ge2–Ge5 breaks, H22 moves from O7 to O9 and H23 moves from O3 to O8.", "unstable_mode_per_cm": "71i", "that_mode_mostly_changes": ["Ge2–Ge5"], "free_energy_at_25_C_kJ_per_mol": {"ωB97M-V": 179.8, "PBE0-D3(BJ)": 172.9, "r²SCAN-D4": 166.7, "LC-ωPBE-D3(BJ)": 195.6, "ωB97M-V in C-PCM": 194.8}, "energy_without_thermal_terms_by_ωB97M-V_kJ_per_mol": 109.8, "centre": "Ge2", "centre's_charge": 1.28, "centre's_neighbours": [{"atoms": "Ge2–Ge5", "group": "GeH₃, which leaves", "length_ang": 3.354, "bond_order": 0.17, "charge": -0.37}, {"atoms": "Ge2–O1", "group": "OH", "length_ang": 1.827, "bond_order": 0.71, "charge": -0.83, "hydrogen_bonds_accepted": 1, "angle_from_the_leaving_atom": 166}, {"atoms": "Ge2–O3", "group": "OH", "length_ang": 1.841, "bond_order": 0.67, "charge": -0.78, "hydrogen_bonds_accepted": 1, "angle_from_the_leaving_atom": 76}, {"atoms": "Ge2–Ge4", "group": "GeH₃", "length_ang": 2.438, "bond_order": 0.91, "charge": 0.33, "angle_from_the_leaving_atom": 82}, {"atoms": "Ge2–O7", "group": "OH", "length_ang": 1.833, "bond_order": 0.68, "charge": -0.78, "hydrogen_bonds_accepted": 1, "angle_from_the_leaving_atom": 77}], "other_changing_bonds": [{"atoms": "O3–H23", "length_ang": 1.414, "bond_order": 0.25}, {"atoms": "O7–H22", "length_ang": 1.432, "bond_order": 0.24}, {"atoms": "O8–H23", "length_ang": 1.069, "bond_order": 0.57}, {"atoms": "O9–H22", "length_ang": 1.063, "bond_order": 0.58}]}, {"point": "intermediate 2", "what": "an intermediate with the bond broken and a new group on the centre", "molecules": "Ge₂H₆O₃ + GeH₃⁻ + 2 H₃O⁺ + H₂O", "free_energy_at_25_C_kJ_per_mol": {"ωB97M-V": 173.4, "PBE0-D3(BJ)": 166.2, "r²SCAN-D4": 159.0, "LC-ωPBE-D3(BJ)": 189.0, "ωB97M-V in C-PCM": 196.7}, "energy_without_thermal_terms_by_ωB97M-V_kJ_per_mol": 109.6, "centre": "Ge2", "centre's_charge": 1.34, "centre's_neighbours": [{"atoms": "Ge2–Ge5", "group": "GeH₃, which leaves", "length_ang": 3.887, "bond_order": 0, "charge": -0.38}, {"atoms": "Ge2–O1", "group": "OH", "length_ang": 1.8, "bond_order": 0.77, "charge": -0.82, "hydrogen_bonds_accepted": 1, "angle_from_the_leaving_atom": 150}, {"atoms": "Ge2–O3", "group": "OH", "length_ang": 1.84, "bond_order": 0.67, "charge": -0.79, "hydrogen_bonds_accepted": 1, "angle_from_the_leaving_atom": 70}, {"atoms": "Ge2–Ge4", "group": "GeH₃", "length_ang": 2.442, "bond_order": 0.91, "charge": 0.33, "angle_from_the_leaving_atom": 90}, {"atoms": "Ge2–O7", "group": "OH", "length_ang": 1.823, "bond_order": 0.7, "charge": -0.79, "hydrogen_bonds_accepted": 1, "angle_from_the_leaving_atom": 58}]}, {"point": "saddle 4", "what": "Between the two ends of its descents, H11 moves from O3 to Ge5 and H23 moves from O8 to O3.", "unstable_mode_per_cm": "508i", "that_mode_mostly_changes": ["O3–H23", "O8–H23"], "free_energy_at_25_C_kJ_per_mol": {"ωB97M-V": 169.9, "PBE0-D3(BJ)": 161.5, "r²SCAN-D4": 153.6, "LC-ωPBE-D3(BJ)": 184.3, "ωB97M-V in C-PCM": 192.0}, "energy_without_thermal_terms_by_ωB97M-V_kJ_per_mol": 111.1, "note": "By ωB97M-V, with the thermal terms, it lies under a neighbouring minimum, and so is no barrier from that side.", "centre": "Ge2", "centre's_charge": 1.34, "centre's_neighbours": [{"atoms": "Ge2–Ge5", "group": "GeH₃, which leaves", "length_ang": 3.951, "bond_order": 0, "charge": -0.37}, {"atoms": "Ge2–O1", "group": "OH", "length_ang": 1.796, "bond_order": 0.78, "charge": -0.81, "hydrogen_bonds_accepted": 1, "angle_from_the_leaving_atom": 145}, {"atoms": "Ge2–O3", "group": "OH", "length_ang": 1.841, "bond_order": 0.66, "charge": -0.75, "hydrogen_bonds_accepted": 1, "angle_from_the_leaving_atom": 54}, {"atoms": "Ge2–Ge4", "group": "GeH₃", "length_ang": 2.443, "bond_order": 0.91, "charge": 0.34, "angle_from_the_leaving_atom": 93}, {"atoms": "Ge2–O7", "group": "OH", "length_ang": 1.833, "bond_order": 0.68, "charge": -0.79, "hydrogen_bonds_accepted": 1, "angle_from_the_leaving_atom": 68}], "other_changing_bonds": [{"atoms": "O3–H11", "length_ang": 1.025, "bond_order": 0.67}, {"atoms": "O3–H23", "length_ang": 1.24, "bond_order": 0.39}, {"atoms": "O8–H23", "length_ang": 1.182, "bond_order": 0.44}]}, "the products' complex"], "barrier_at_25_C_kJ_per_mol": {"ωB97M-V": 179.8, "PBE0-D3(BJ)": 172.9, "r²SCAN-D4": 166.7, "LC-ωPBE-D3(BJ)": 195.6, "ωB97M-V in C-PCM": 196.7}}, "net_reaction": {"about": "That bond's reaction with the neutral reagent, between separate molecules in the continuum with no explicit water, each at 1 mol/L but for water, which is pure. Against eight measured equilibria, ωB97M-V's net reactions are 28 kJ/mol (109%) too favourable for the four in which HF replaces a borate's OH, and 6 (47%) off on average for the rest.", "smiles": "O + [OH][Ge]([OH])([GeH3])[GeH3] >> [GeH4] + [OH][Ge]([OH])([OH])[GeH3]", "free_energy_at_25_C_kJ_per_mol": {"ωB97M-V": -26.6, "PBE0-D3(BJ)": -15.2, "r²SCAN-D4": -27.3, "LC-ωPBE-D3(BJ)": -22.6, "CCSD(T)": -22.3, "ωB97M-V in C-PCM": -28.3}, "energy_without_thermal_terms_by_ωB97M-V_kJ_per_mol": -6.7}, "other_saddles_or_held_points": {"about": "These are the structures' own B3LYP-D4 energies, with no thermal terms, above the reactants' complex. None is on the paths above.", "list": [{"between": ["the reactants' complex", "an adduct"], "is_a_saddle": true, "energy_kJ_per_mol": 112.9, "changing_bonds_ang": ["Ge–O 2.02", "O–H 1.30", "O–H 1.02", "O–H 1.13", "O–H 1.56"]}, {"between": ["the products' complex", "an intermediate with the bond broken and a new group on the centre"], "is_a_saddle": true, "energy_kJ_per_mol": 172.1, "changing_bonds_ang": ["Ge–H 1.95", "O–H 1.16"]}, {"between": ["the reactants' complex", "intermediate 2"], "is_a_saddle": true, "energy_kJ_per_mol": 176.7, "changing_bonds_ang": ["Ge–Ge 3.59", "O–H 1.45", "O–H 1.05"]}, {"between": ["the products' complex", "a side reaction's product"], "is_a_saddle": true, "energy_kJ_per_mol": 177.3, "changing_bonds_ang": ["Ge–O 1.91", "Ge–Ge 3.34", "Ge–H 2.52"]}, {"between": ["the reactants' complex", "an intermediate with the bond broken and a new group on the centre"], "is_a_saddle": true, "energy_kJ_per_mol": 177.5, "changing_bonds_ang": ["Ge–Ge 3.37", "Ge–O 1.91"]}, {"between": ["the products' complex", "intermediate 1"], "is_a_saddle": true, "energy_kJ_per_mol": 188.0, "changing_bonds_ang": ["Ge–Ge 3.33", "Ge–H 2.56", "O–H 1.45", "O–H 1.05"]}]}, "starts_in_the_search": 9314, "series": ["Ge–GeH₃, with OH or GeH₃ on the centre, in which what changes is the number of GeH₃ groups on the centre", "Ge(GeH₃)–GeH₃, with H or OH on the centre, in which what changes is the number of OH groups on the centre", "Ge(GeH₃)–GeH₃, with OH or F on the centre, in which what changes is the number of F groups on the centre", "M(OH)₂ with two M′H₃ groups, one of which leaves, in which what changes is the elements M and M′", "Ge(GeH₃)(OH)₂–GeH₃ with each etchant"], "structures_ang": {"the separate cluster": ["O -1.349 -1.132 1.211", "Ge -0.415 0.057 0.174", "O -1.645 1.314 -0.341", "Ge 1.050 1.229 1.732", "Ge 0.430 -1.097 -1.813", "H -1.805 -1.797 0.670", "H -2.152 1.022 -1.116", "H 0.211 1.858 2.860", "H 2.054 0.228 2.332", "H 1.812 2.332 0.977", "H 1.154 -0.086 -2.721", "H 1.410 -2.206 -1.389", "H -0.755 -1.722 -2.577"], "the reactants' complex": ["O -0.720 0.504 1.154", "Ge -0.295 0.810 -0.702", "O 0.933 -0.491 -1.012", "Ge 0.914 2.934 -0.661", "Ge -2.418 0.321 -1.817", "O -1.598 -1.887 1.443", "O 1.354 0.813 2.615", "O -0.415 -2.908 -0.827", "O 2.958 -0.414 0.825", "H 0.084 0.646 1.785", "H 0.515 -1.385 -1.023", "H 0.156 3.890 0.272", "H 2.335 2.669 -0.141", "H 0.951 3.490 -2.093", "H -2.274 0.719 -3.295", "H -3.517 1.153 -1.138", "H -2.709 -1.182 -1.686", "H -1.243 -2.337 0.638", "H -1.103 -0.436 1.317", "H -2.564 -1.946 1.369", "H 1.583 1.751 2.701", "H 2.043 0.422 2.011", "H 0.101 -3.726 -0.737", "H -1.029 -3.072 -1.561", "H 2.281 -0.465 0.105", "H 3.675 0.126 0.460"], "saddle 1": ["O -1.347 0.698 1.422", "Ge -1.041 -0.259 -0.104", "O -0.334 1.127 -1.005", "Ge -2.969 -1.594 -0.805", "Ge 0.445 -1.922 -2.590", "O 0.685 1.961 2.322", "O 0.422 -1.301 0.635", "O 1.014 3.194 0.144", "O 2.321 -0.094 1.975", "H -1.918 0.239 2.059", "H -0.038 0.859 -1.893", "H -3.080 -1.368 -2.314", "H -2.599 -3.034 -0.442", "H -4.188 -1.074 -0.029", "H 1.893 -2.407 -3.023", "H -0.389 -3.012 -3.379", "H 0.309 -0.752 -3.658", "H 0.867 2.564 1.491", "H -0.175 1.461 2.065", "H 1.394 1.251 2.302", "H 0.782 -1.750 -0.181", "H 1.175 -0.830 1.131", "H 0.516 4.024 0.065", "H 0.511 2.525 -0.385", "H 3.119 0.097 1.453", "H 2.625 -0.605 2.745"], "the products' complex": ["O -1.269 0.981 2.004", "Ge -1.241 0.014 0.481", "O -0.476 1.302 -0.553", "Ge -3.339 -0.925 -0.345", "Ge 0.655 -1.651 -2.839", "O 0.886 2.513 2.678", "O 0.070 -1.200 0.817", "O 1.843 2.001 0.366", "O 2.664 -0.398 0.604", "H -1.750 0.537 2.721", "H -0.481 1.065 -1.496", "H -3.978 -1.675 0.831", "H -4.199 0.255 -0.811", "H -2.974 -1.866 -1.498", "H 1.922 -0.960 -2.307", "H 0.936 -2.244 -4.231", "H -0.486 -0.623 -2.943", "H 1.561 2.257 1.326", "H 0.082 1.946 2.559", "H 1.382 2.113 3.409", "H -0.053 -2.018 0.306", "H 1.751 -0.779 0.676", "H 0.956 1.802 -0.092", "H 2.283 1.068 0.443", "H 0.238 -2.775 -1.874", "H 3.017 -0.742 -0.233"], "saddle 2": ["O 0.341 -1.121 -0.337", "Ge -0.717 0.237 0.279", "O -2.031 0.127 -1.100", "Ge -1.903 -0.418 2.314", "Ge 0.275 2.405 -0.259", "O 1.267 0.458 2.318", "O 1.262 -0.492 -2.773", "O -1.108 0.349 -3.326", "O 1.741 -2.245 1.793", "H 0.850 -1.568 0.377", "H -2.603 -0.657 -1.035", "H -3.312 -0.904 1.926", "H -1.121 -1.554 2.991", "H -2.003 0.796 3.251", "H 0.087 3.358 0.933", "H 1.774 2.193 -0.530", "H -0.409 2.987 -1.510", "H 1.561 -0.475 2.244", "H -1.595 0.250 -2.278", "H 2.029 0.981 2.028", "H 1.059 -0.763 -1.836", "H 1.920 0.217 -2.700", "H -1.106 1.289 -3.576", "H -0.130 0.071 -3.190", "H 1.257 -2.885 2.340", "H 2.618 -2.636 1.654"], "intermediate 1": ["O 0.259 -1.176 -0.322", "Ge -0.536 0.304 0.386", "O -2.027 0.223 -0.996", "Ge 0.436 2.395 -0.422", "Ge -1.890 -0.178 2.363", "O 1.389 0.348 1.895", "O 1.316 -0.639 -2.760", "O -1.097 0.420 -3.373", "O 1.708 -2.369 1.768", "H 0.759 -1.696 0.345", "H -2.582 -0.574 -0.944", "H 1.800 2.067 -1.050", "H -0.496 3.041 -1.460", "H 0.617 3.328 0.786", "H -1.748 0.998 3.342", "H -3.359 -0.359 1.944", "H -1.343 -1.468 2.995", "H 1.617 -0.592 2.079", "H -1.697 0.306 -1.969", "H 1.207 0.754 2.757", "H 1.034 -0.874 -1.839", "H 1.994 0.045 -2.644", "H -1.010 1.354 -3.621", "H -0.167 0.089 -3.246", "H 1.246 -2.964 2.379", "H 2.570 -2.783 1.607"], "saddle 3": ["O -1.183 0.248 1.659", "Ge -0.868 -0.589 0.065", "O -0.437 0.900 -0.928", "Ge -2.770 -1.918 -0.685", "Ge 0.473 -1.822 -2.751", "O 0.760 1.860 2.395", "O 0.684 -1.374 0.645", "O 0.830 2.811 0.020", "O 2.367 -0.079 1.949", "H -2.105 0.536 1.752", "H -0.161 0.657 -1.834", "H -3.010 -1.534 -2.148", "H -2.348 -3.383 -0.530", "H -3.977 -1.570 0.205", "H 1.943 -2.118 -3.292", "H -0.303 -2.602 -3.898", "H 0.354 -0.374 -3.438", "H 0.332 3.639 -0.110", "H -0.071 1.312 2.261", "H 0.679 2.342 3.234", "H 1.051 -1.856 -0.125", "H 1.690 -0.652 1.364", "H 0.282 2.008 -0.425", "H 0.841 2.599 1.020", "H 1.841 0.760 2.214", "H 3.107 0.199 1.379"], "intermediate 2": ["O -1.212 0.280 1.855", "Ge -1.084 -0.532 0.255", "O -0.687 0.873 -0.864", "Ge -2.936 -1.902 -0.556", "Ge 1.083 -1.750 -2.734", "O 0.906 1.824 2.345", "O 0.510 -1.385 0.490", "O 0.741 2.735 -0.048", "O 2.320 -0.251 1.746", "H -2.123 0.516 2.096", "H -0.389 0.553 -1.743", "H -2.576 -2.259 -2.002", "H -3.004 -3.132 0.354", "H -4.195 -1.033 -0.464", "H 2.377 -1.388 -3.595", "H 0.390 -2.638 -3.863", "H 0.290 -0.402 -3.135", "H 0.265 3.581 -0.125", "H 0.035 1.342 2.354", "H 0.976 2.343 3.163", "H 0.837 -1.694 -0.414", "H 1.558 -0.757 1.177", "H 0.122 1.955 -0.435", "H 0.853 2.523 0.946", "H 1.892 0.620 2.055", "H 3.051 -0.024 1.142"], "saddle 4": ["O -1.427 0.366 1.691", "Ge -0.990 -0.737 0.342", "O -0.991 0.478 -1.042", "Ge -2.309 -2.751 -0.076", "Ge 1.030 -1.101 -3.034", "O 0.262 2.425 1.902", "O 0.793 -1.034 0.643", "O -0.289 2.763 -0.661", "O 2.205 0.822 1.556", "H -1.873 -0.082 2.429", "H -0.463 0.089 -1.830", "H -1.596 -3.465 -1.228", "H -2.287 -3.558 1.226", "H -3.714 -2.272 -0.453", "H 1.779 -1.941 -1.882", "H 0.876 -2.335 -4.029", "H 2.371 -0.533 -3.680", "H -0.025 2.806 0.305", "H -0.452 1.744 2.023", "H 0.190 3.069 2.625", "H 1.225 -1.448 -0.134", "H 1.647 0.012 1.175", "H -0.617 1.645 -0.856", "H 0.512 2.951 -1.182", "H 2.636 0.539 2.383", "H 1.508 1.547 1.786"]}, "run_times": ["search by a learned potential (OrbMol-v2) plus a model of solvation (26 atoms): 733 s on 32 vCPUs (AMD EPYC).", "convergence of saddles, with the descents to their ends, by B3LYP-D4 in C-PCM water, in PySCF, 12 runs (26 atoms): 292 to 1,279 s each on 8 vCPUs (AMD EPYC, Intel Xeon).", "relaxation of the lowest candidates by B3LYP-D4 in C-PCM water, in PySCF, 5 runs (26 atoms): 175 to 5,544 s each on 8 vCPUs (AMD EPYC, Intel Xeon).", "vibrations by B3LYP-D4 in C-PCM water, in PySCF, 9 runs (13 to 26 atoms): 180 to 1,180 s each on 16 vCPUs (AMD EPYC, Intel Xeon).", "def2-TZVPD single points in PySCF, in four functionals in SMD water, and in ωB97M-V also in C-PCM and a vacuum, 16 runs (3 to 26 atoms): 18 to 1,281 s each on 4 vCPUs (AMD EPYC).", "search by a learned potential (OrbMol-v2) plus a model of solvation, 3 runs (11 to 13 atoms): 85 to 310 s each on 16 vCPUs (AMD EPYC, Intel Xeon).", "relaxation of the lowest candidates by B3LYP-D4 in C-PCM water, in PySCF, 5 runs (3 to 13 atoms): 17 to 264 s each on 4 vCPUs (AMD EPYC).", "vibrations by B3LYP-D4 in C-PCM water, in PySCF, 4 runs (3 to 13 atoms): 7 to 210 s each on 4 vCPUs (AMD EPYC, Intel Xeon).", "search by a learned potential (OrbMol-v2) plus a model of solvation, 2 runs (3 to 5 atoms): 10 to 15 s each on 4 vCPUs (AMD EPYC)."]}